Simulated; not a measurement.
{"series": "A free film of monoclinic (P2₁/c) ZrO2 with (-111) faces, 6 layers of cations thick, at its crystal's own lattice, with both faces ended alike, doped with 1 × (2 Y for Zr and 1 O vacancy) in the cell", "what_changes": "the ending", "about": "These values are gathered from the members' own records, and the series may have further members that aren't given here. A pair of members is compared in the methods that have both. The methods disagree on it if two put it in opposite orders, each by more than any stated margin, and it's otherwise too close to tell if one is within that margin. Signs are counted likewise. A percentage is null where the mean size is within the margin. Agreement between methods doesn't show that they're right.", "quantities": [{"quantity": "the segregation energy from the middle to the top layer, in eV for each atom of the first-named dopant", "methods_and_checks": ["Single points, in VASP unless another code is named, on r²SCAN+rVV10 structures that the learned potential PET-MAD searched, at 0 K with static nuclei. One-shot HSE06 is HSE06's energy and levels on r²SCAN+rVV10's orbitals, without self-consistency. Each member is in the lowest form that was found to keep its phase and its dopants' depth, and their sites in those needn't be alike. r²SCAN+rVV10's segregation energies, against 4 estimated from annealed surfaces (Y in ZrO2 and Al2O3, Ca in MgO and Mg in Al2O3): 143% off on average (our mark is 50%), and 3 are too large in size; 4 of 4 have the right sign. This missed our marks. Their trends across dopants, and the solution energies, are unchecked. A search with twice the effort, from another seed, found a lower form, by over 0.05 eV a cell, in 3 of 35 of the dopants' depths that keep their phase. The largest gain was 1.05 eV a cell, or 70% of their mean solution energy."], "members": [{"member": "bare", "note": "Its record lists doubts. With the dopants in the second layer, the O vacancy has ended at or partly at the top face, so the values there include its own segregation.", "r²SCAN+rVV10": -1.004, "r²SCAN": -0.979, "PBEsol": -0.949, "LDA": -0.992, "one-shot HSE06": -0.986}, {"member": "2 × (H2O taken up) on each face", "r²SCAN+rVV10": -0.884, "r²SCAN": -0.863, "PBEsol": -0.808, "LDA": -0.829, "one-shot HSE06": -0.857}], "agreement": {"margin": 0.03, "all methods": {"on_each_member's_sign": {"agree": 2, "disagree": 0}, "on_each_pair's_order": {"agree": 1, "disagree": 0}}, "r²SCAN against r²SCAN+rVV10": {"on_each_member's_sign": {"agree": 2, "disagree": 0}, "on_each_pair's_order": {"agree": 1, "disagree": 0}, "mean_difference": 0.023, "mean_absolute_difference_as_percent_of_the_mean_size": 2.4, "mean_absolute_difference_in_changes_between_members_as_percent_of_their_mean_size": 3.3}, "PBEsol against r²SCAN+rVV10": {"on_each_member's_sign": {"agree": 2, "disagree": 0}, "on_each_pair's_order": {"agree": 1, "disagree": 0}, "mean_difference": 0.0655, "mean_absolute_difference_as_percent_of_the_mean_size": 6.9, "mean_absolute_difference_in_changes_between_members_as_percent_of_their_mean_size": 17.5}, "LDA against r²SCAN+rVV10": {"on_each_member's_sign": {"agree": 2, "disagree": 0}, "on_each_pair's_order": {"agree": 1, "disagree": 0}, "mean_difference": 0.0335, "mean_absolute_difference_as_percent_of_the_mean_size": 3.5, "mean_absolute_difference_in_changes_between_members_as_percent_of_their_mean_size": 35.8}, "one-shot HSE06 against r²SCAN+rVV10": {"on_each_member's_sign": {"agree": 2, "disagree": 0}, "on_each_pair's_order": {"agree": 1, "disagree": 0}, "mean_difference": 0.0225, "mean_absolute_difference_as_percent_of_the_mean_size": 2.4, "mean_absolute_difference_in_changes_between_members_as_percent_of_their_mean_size": 7.5}}}, {"quantity": "the segregation energy from the middle to the second layer, in eV for each atom of the first-named dopant", "methods_and_checks": ["Single points, in VASP unless another code is named, on r²SCAN+rVV10 structures that the learned potential PET-MAD searched, at 0 K with static nuclei. One-shot HSE06 is HSE06's energy and levels on r²SCAN+rVV10's orbitals, without self-consistency. Each member is in the lowest form that was found to keep its phase and its dopants' depth, and their sites in those needn't be alike. r²SCAN+rVV10's segregation energies, against 4 estimated from annealed surfaces (Y in ZrO2 and Al2O3, Ca in MgO and Mg in Al2O3): 143% off on average (our mark is 50%), and 3 are too large in size; 4 of 4 have the right sign. This missed our marks. Their trends across dopants, and the solution energies, are unchecked. A search with twice the effort, from another seed, found a lower form, by over 0.05 eV a cell, in 3 of 35 of the dopants' depths that keep their phase. The largest gain was 1.05 eV a cell, or 70% of their mean solution energy."], "members": [{"member": "bare", "note": "Its record lists doubts. With the dopants in the second layer, the O vacancy has ended at or partly at the top face, so the values there include its own segregation.", "r²SCAN+rVV10": -0.547, "r²SCAN": -0.503, "PBEsol": -0.506, "LDA": -0.598, "one-shot HSE06": -0.505}, {"member": "2 × (H2O taken up) on each face", "r²SCAN+rVV10": -0.209, "r²SCAN": -0.208, "PBEsol": -0.213, "LDA": -0.229, "one-shot HSE06": -0.215}], "agreement": {"margin": 0.03, "all methods": {"on_each_member's_sign": {"agree": 2, "disagree": 0}, "on_each_pair's_order": {"agree": 1, "disagree": 0}}, "r²SCAN against r²SCAN+rVV10": {"on_each_member's_sign": {"agree": 2, "disagree": 0}, "on_each_pair's_order": {"agree": 1, "disagree": 0}, "mean_difference": 0.0225, "mean_absolute_difference_as_percent_of_the_mean_size": 6.0, "mean_absolute_difference_in_changes_between_members_as_percent_of_their_mean_size": 12.7}, "PBEsol against r²SCAN+rVV10": {"on_each_member's_sign": {"agree": 2, "disagree": 0}, "on_each_pair's_order": {"agree": 1, "disagree": 0}, "mean_difference": 0.0185, "mean_absolute_difference_as_percent_of_the_mean_size": 6.0, "mean_absolute_difference_in_changes_between_members_as_percent_of_their_mean_size": 13.3}, "LDA against r²SCAN+rVV10": {"on_each_member's_sign": {"agree": 2, "disagree": 0}, "on_each_pair's_order": {"agree": 1, "disagree": 0}, "mean_difference": -0.0355, "mean_absolute_difference_as_percent_of_the_mean_size": 9.4, "mean_absolute_difference_in_changes_between_members_as_percent_of_their_mean_size": 9.2}, "one-shot HSE06 against r²SCAN+rVV10": {"on_each_member's_sign": {"agree": 2, "disagree": 0}, "on_each_pair's_order": {"agree": 1, "disagree": 0}, "mean_difference": 0.018, "mean_absolute_difference_as_percent_of_the_mean_size": 6.3, "mean_absolute_difference_in_changes_between_members_as_percent_of_their_mean_size": 14.2}}}, {"quantity": "the segregation energy from the second to the top layer, in eV for each atom of the first-named dopant", "methods_and_checks": ["Single points, in VASP unless another code is named, on r²SCAN+rVV10 structures that the learned potential PET-MAD searched, at 0 K with static nuclei. One-shot HSE06 is HSE06's energy and levels on r²SCAN+rVV10's orbitals, without self-consistency. Each member is in the lowest form that was found to keep its phase and its dopants' depth, and their sites in those needn't be alike. r²SCAN+rVV10's segregation energies, against 4 estimated from annealed surfaces (Y in ZrO2 and Al2O3, Ca in MgO and Mg in Al2O3): 143% off on average (our mark is 50%), and 3 are too large in size; 4 of 4 have the right sign. This missed our marks. Their trends across dopants, and the solution energies, are unchecked. A search with twice the effort, from another seed, found a lower form, by over 0.05 eV a cell, in 3 of 35 of the dopants' depths that keep their phase. The largest gain was 1.05 eV a cell, or 70% of their mean solution energy."], "members": [{"member": "bare", "note": "Its record lists doubts. With the dopants in the second layer, the O vacancy has ended at or partly at the top face, so the values there include its own segregation.", "r²SCAN+rVV10": -0.457, "r²SCAN": -0.476, "PBEsol": -0.443, "LDA": -0.394, "one-shot HSE06": -0.481}, {"member": "2 × (H2O taken up) on each face", "r²SCAN+rVV10": -0.675, "r²SCAN": -0.654, "PBEsol": -0.595, "LDA": -0.6, "one-shot HSE06": -0.643}], "agreement": {"margin": 0.03, "all methods": {"on_each_member's_sign": {"agree": 2, "disagree": 0}, "on_each_pair's_order": {"agree": 1, "disagree": 0}}, "r²SCAN against r²SCAN+rVV10": {"on_each_member's_sign": {"agree": 2, "disagree": 0}, "on_each_pair's_order": {"agree": 1, "disagree": 0}, "mean_difference": 0.001, "mean_absolute_difference_as_percent_of_the_mean_size": 3.5, "mean_absolute_difference_in_changes_between_members_as_percent_of_their_mean_size": 18.3}, "PBEsol against r²SCAN+rVV10": {"on_each_member's_sign": {"agree": 2, "disagree": 0}, "on_each_pair's_order": {"agree": 1, "disagree": 0}, "mean_difference": 0.047, "mean_absolute_difference_as_percent_of_the_mean_size": 8.3, "mean_absolute_difference_in_changes_between_members_as_percent_of_their_mean_size": 30.3}, "LDA against r²SCAN+rVV10": {"on_each_member's_sign": {"agree": 2, "disagree": 0}, "on_each_pair's_order": {"agree": 1, "disagree": 0}, "mean_difference": 0.069, "mean_absolute_difference_as_percent_of_the_mean_size": 12.2, "mean_absolute_difference_in_changes_between_members_as_percent_of_their_mean_size": 5.5}, "one-shot HSE06 against r²SCAN+rVV10": {"on_each_member's_sign": {"agree": 2, "disagree": 0}, "on_each_pair's_order": {"agree": 1, "disagree": 0}, "mean_difference": 0.004, "mean_absolute_difference_as_percent_of_the_mean_size": 4.9, "mean_absolute_difference_in_changes_between_members_as_percent_of_their_mean_size": 25.7}}}, {"quantity": "the solution energy in the middle, against the dopants' and the host's own compounds, in eV for each atom of the first-named dopant", "methods_and_checks": ["Single points, in VASP unless another code is named, on r²SCAN+rVV10 structures that the learned potential PET-MAD searched, at 0 K with static nuclei. One-shot HSE06 is HSE06's energy and levels on r²SCAN+rVV10's orbitals, without self-consistency. Each member is in the lowest form that was found to keep its phase and its dopants' depth, and their sites in those needn't be alike. r²SCAN+rVV10's segregation energies, against 4 estimated from annealed surfaces (Y in ZrO2 and Al2O3, Ca in MgO and Mg in Al2O3): 143% off on average (our mark is 50%), and 3 are too large in size; 4 of 4 have the right sign. This missed our marks. Their trends across dopants, and the solution energies, are unchecked. A search with twice the effort, from another seed, found a lower form, by over 0.05 eV a cell, in 3 of 35 of the dopants' depths that keep their phase. The largest gain was 1.05 eV a cell, or 70% of their mean solution energy."], "members": [{"member": "bare", "note": "Its record lists doubts. With the dopants in the second layer, the O vacancy has ended at or partly at the top face, so the values there include its own segregation.", "r²SCAN+rVV10": 0.698, "r²SCAN": 0.708, "PBEsol": 0.661, "LDA": 0.635, "one-shot HSE06": 0.687}, {"member": "2 × (H2O taken up) on each face", "r²SCAN+rVV10": 0.693, "r²SCAN": 0.704, "PBEsol": 0.639, "LDA": 0.601, "one-shot HSE06": 0.686}], "agreement": {"margin": 0.03, "all methods": {"on_each_member's_sign": {"agree": 2, "disagree": 0}, "on_each_pair's_order": {"agree": 0, "disagree": 0, "too_close_to_tell": 1}}, "r²SCAN against r²SCAN+rVV10": {"on_each_member's_sign": {"agree": 2, "disagree": 0}, "on_each_pair's_order": {"agree": 0, "disagree": 0, "too_close_to_tell": 1}, "mean_difference": 0.0105, "mean_absolute_difference_as_percent_of_the_mean_size": 1.5, "mean_absolute_difference_in_changes_between_members_as_percent_of_their_mean_size": null}, "PBEsol against r²SCAN+rVV10": {"on_each_member's_sign": {"agree": 2, "disagree": 0}, "on_each_pair's_order": {"agree": 0, "disagree": 0, "too_close_to_tell": 1}, "mean_difference": -0.0455, "mean_absolute_difference_as_percent_of_the_mean_size": 6.5, "mean_absolute_difference_in_changes_between_members_as_percent_of_their_mean_size": null}, "LDA against r²SCAN+rVV10": {"on_each_member's_sign": {"agree": 2, "disagree": 0}, "on_each_pair's_order": {"agree": 0, "disagree": 0, "too_close_to_tell": 1}, "mean_difference": -0.0775, "mean_absolute_difference_as_percent_of_the_mean_size": 11.1, "mean_absolute_difference_in_changes_between_members_as_percent_of_their_mean_size": null}, "one-shot HSE06 against r²SCAN+rVV10": {"on_each_member's_sign": {"agree": 2, "disagree": 0}, "on_each_pair's_order": {"agree": 0, "disagree": 0, "too_close_to_tell": 1}, "mean_difference": -0.009, "mean_absolute_difference_as_percent_of_the_mean_size": 1.3, "mean_absolute_difference_in_changes_between_members_as_percent_of_their_mean_size": null}}}, {"quantity": "the solution energy in the top layer, against the dopants' and the host's own compounds, in eV for each atom of the first-named dopant", "methods_and_checks": ["Single points, in VASP unless another code is named, on r²SCAN+rVV10 structures that the learned potential PET-MAD searched, at 0 K with static nuclei. One-shot HSE06 is HSE06's energy and levels on r²SCAN+rVV10's orbitals, without self-consistency. Each member is in the lowest form that was found to keep its phase and its dopants' depth, and their sites in those needn't be alike. r²SCAN+rVV10's segregation energies, against 4 estimated from annealed surfaces (Y in ZrO2 and Al2O3, Ca in MgO and Mg in Al2O3): 143% off on average (our mark is 50%), and 3 are too large in size; 4 of 4 have the right sign. This missed our marks. Their trends across dopants, and the solution energies, are unchecked. A search with twice the effort, from another seed, found a lower form, by over 0.05 eV a cell, in 3 of 35 of the dopants' depths that keep their phase. The largest gain was 1.05 eV a cell, or 70% of their mean solution energy."], "members": [{"member": "bare", "note": "Its record lists doubts. With the dopants in the second layer, the O vacancy has ended at or partly at the top face, so the values there include its own segregation.", "r²SCAN+rVV10": -0.306, "r²SCAN": -0.271, "PBEsol": -0.288, "LDA": -0.357, "one-shot HSE06": -0.299}, {"member": "2 × (H2O taken up) on each face", "r²SCAN+rVV10": -0.191, "r²SCAN": -0.158, "PBEsol": -0.169, "LDA": -0.228, "one-shot HSE06": -0.171}], "agreement": {"margin": 0.03, "all methods": {"on_each_member's_sign": {"agree": 2, "disagree": 0}, "on_each_pair's_order": {"agree": 1, "disagree": 0}}, "r²SCAN against r²SCAN+rVV10": {"on_each_member's_sign": {"agree": 2, "disagree": 0}, "on_each_pair's_order": {"agree": 1, "disagree": 0}, "mean_difference": 0.034, "mean_absolute_difference_as_percent_of_the_mean_size": 13.7, "mean_absolute_difference_in_changes_between_members_as_percent_of_their_mean_size": 1.7}, "PBEsol against r²SCAN+rVV10": {"on_each_member's_sign": {"agree": 2, "disagree": 0}, "on_each_pair's_order": {"agree": 1, "disagree": 0}, "mean_difference": 0.02, "mean_absolute_difference_as_percent_of_the_mean_size": 8.0, "mean_absolute_difference_in_changes_between_members_as_percent_of_their_mean_size": 3.5}, "LDA against r²SCAN+rVV10": {"on_each_member's_sign": {"agree": 2, "disagree": 0}, "on_each_pair's_order": {"agree": 1, "disagree": 0}, "mean_difference": -0.044, "mean_absolute_difference_as_percent_of_the_mean_size": 17.7, "mean_absolute_difference_in_changes_between_members_as_percent_of_their_mean_size": 12.2}, "one-shot HSE06 against r²SCAN+rVV10": {"on_each_member's_sign": {"agree": 2, "disagree": 0}, "on_each_pair's_order": {"agree": 1, "disagree": 0}, "mean_difference": 0.0135, "mean_absolute_difference_as_percent_of_the_mean_size": 5.4, "mean_absolute_difference_in_changes_between_members_as_percent_of_their_mean_size": 11.3}}}, {"quantity": "the change in the top's vacuum level over the bottom's, with the dopants in the top layer, in eV", "methods_and_checks": [{"for": ["bare"], "about": "Single points, in VASP unless another code is named, on r²SCAN+rVV10 structures that the learned potential PET-MAD searched, at 0 K with static nuclei. One-shot HSE06 is HSE06's energy and levels on r²SCAN+rVV10's orbitals, without self-consistency. Each member is in the lowest form that was found to keep its phase and its dopants' depth, and their sites in those needn't be alike. It hasn't been checked against measurements. A search with twice the effort, from another seed, found a lower form, by over 0.05 eV a cell, in 3 of 35 of the dopants' depths that keep their phase. The largest gain was 1.05 eV a cell, or 70% of their mean solution energy. A doped film often has several nearly tied forms, and which is lowest can change the vacuum's step by 1 eV, or as much as its whole size."}, {"for": ["2 × (H2O taken up) on each face"], "about": "Single points, in VASP unless another code is named, on r²SCAN+rVV10 structures that the learned potential PET-MAD searched, at 0 K with static nuclei. One-shot HSE06 is HSE06's energy and levels on r²SCAN+rVV10's orbitals, without self-consistency. Each member is in the lowest form that was found to keep its phase and its dopants' depth, and their sites in those needn't be alike. It hasn't been checked against measurements. A search with twice the effort, from another seed, found a lower form, by over 0.05 eV a cell, in 3 of 35 of the dopants' depths that keep their phase. The largest gain was 1.05 eV a cell, or 70% of their mean solution energy. With hydrogen on the faces, the levels depend on which of several nearly tied arrangements is lowest. In 33 of our first 94 watered films with several forms, those within 0.1 eV of each other differed by over 0.5 eV in the vacuum's step, and by up to 1.9 eV, or 30% of an ionisation energy. A doped film often has several nearly tied forms, and which is lowest can change the vacuum's step by 1 eV, or as much as its whole size."}], "members": [{"member": "bare", "note": "Its record lists doubts. With the dopants in the second layer, the O vacancy has ended at or partly at the top face, so the values there include its own segregation.", "r²SCAN+rVV10": -1.05, "r²SCAN": -1.05, "PBEsol": -1.01, "LDA": -1.01}, {"member": "2 × (H2O taken up) on each face", "r²SCAN+rVV10": -1.45, "r²SCAN": -1.46, "PBEsol": -1.4, "LDA": -1.41}], "agreement": {"margin": 0.05, "all methods": {"on_each_member's_sign": {"agree": 2, "disagree": 0}, "on_each_pair's_order": {"agree": 1, "disagree": 0}}, "r²SCAN against r²SCAN+rVV10": {"on_each_member's_sign": {"agree": 2, "disagree": 0}, "on_each_pair's_order": {"agree": 1, "disagree": 0}, "mean_difference": -0.005, "mean_absolute_difference_as_percent_of_the_mean_size": 0.4, "mean_absolute_difference_in_changes_between_members_as_percent_of_their_mean_size": 2.5}, "PBEsol against r²SCAN+rVV10": {"on_each_member's_sign": {"agree": 2, "disagree": 0}, "on_each_pair's_order": {"agree": 1, "disagree": 0}, "mean_difference": 0.045, "mean_absolute_difference_as_percent_of_the_mean_size": 3.6, "mean_absolute_difference_in_changes_between_members_as_percent_of_their_mean_size": 2.5}, "LDA against r²SCAN+rVV10": {"on_each_member's_sign": {"agree": 2, "disagree": 0}, "on_each_pair's_order": {"agree": 1, "disagree": 0}, "mean_difference": 0.04, "mean_absolute_difference_as_percent_of_the_mean_size": 3.2, "mean_absolute_difference_in_changes_between_members_as_percent_of_their_mean_size": 0.0}}}]}